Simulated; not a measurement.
{"step": "CH3CH(CH3)OH* → CH3C(CH3)OH* + H*", "covered_by": "(EtCp)*, 4 in the cell, or 2.3 a nm²", "abbreviations": {"EtCp": "ethylcyclopentadienyl, C7H9"}, "face": "Mo(110)", "about": "Part of a network of reactions for the thermal atomic layer deposition of Mo on itself. The slab was cut from the crystal at rev-vdW-DF2's lattice (a = 3.149 Å), and is 6.7 Å thick, with its lowest 50% of atoms held. In rev-vdW-DF2's tests of this slab with Cl, CO and an adatom, a finer k-mesh than the energies' moved an energy of adsorption by up to 0.03 eV (1.5%), a wider cell (where the site was the same) by 0.02 eV (0.8%), and more held layers by 0.02 eV (0.9%), where the percentages are of those energies' mean size. ", "method": "Plane-wave PAW DFT in our DFT code. rev-vdW-DF2 made the structures and vibrations, from starts that learned potentials proposed, and r²SCAN+rVV10, optB88-vdW and RPBE are single points on those structures. optB88-vdW is close kin to rev-vdW-DF2, so their agreement shows little. RPBE has no dispersion, so it binds large fragments too weakly, to the slab and to each other. A star marks what is adsorbed. Energies are electronic, with no zero-point energy unless they say so. PET-MAD ran with D3 dispersion. The slab is Mo100, with its lowest 50 atoms held, in a cell of 1.75 nm² by 25 Å, with a dipole correction. Its k-mesh is 2×2 shifted for structures and 3×3 for energies, which are extrapolated from a Gaussian smearing of 0.2 eV. Each energy had a search for lower electronic states. rev-vdW-DF2's also tested for a magnet, and the other methods have spin only where it found one. In a bond or a structure the slab's atoms are marked (s) and the layer's (l), and z is from the slab's highest atom under the layer alone. Atoms count as bonded within 1.22 times the sum of their covalent radii plus 0.1 Å, and hollows of different stacking aren't told apart. Wavenumbers are with the slab held still, so by the reduced mass the stretch of a bond to one of its atoms is too low, by up to about half where that atom is much the lighter. The layer is held still too, so the stretch of a heavy atom's bond to one of its light atoms can be several times too low. The layer's copies are spectators, and whatever the equation names is added to them. Every structure has that same count, which stay whole on the slab but are arranged anew, and its energy is taken against the layer alone, as its own search arranged it, which needn't be the lowest way. What is added can squeeze the spectators into the rest of a small cell, which can cost more than on a wide face at this coverage. Only a metal atom that is added, bare or in a complex, may bond to spectators, and not if one of its ligands is their like. Any other bond to one counts as another species, and so as another step. Whether such a layer would form, or last at a process's temperature, isn't tested here. Each reactant and product is at its lowest found, in a cell of its own with the whole layer.", "the_layer_alone_in_rev-vdW-DF2": {"copies_by_their_bonds": {"C to 1 Mo; C to 2 Mo (×4)": 3, "C to 1 Mo (×2); C to 2 Mo; C to 3 Mo (×2)": 1}}, "search": "The learned potential PET-MAD began 18 scans and 40 guesses with the bonds half made, tried tops in 112 further arrangements of the spectators, and refined the lowest. DFT tried 3 of its lowest paths, and a lower one may exist. Moves between sites, of the spectators too, are taken to be faster than the step.", "known_errors": ["Against 15 barriers of small molecules on Ru, Rh, Ir and NiAl, derived from measurements (three are those of functionals that match molecular beams, one of them RPBE), the mean absolute error was 0.41 eV (46% of the mean size) in rev-vdW-DF2, 0.50 (55%) in r²SCAN+rVV10, 0.35 (39%) in optB88-vdW and 0.16 (18%) in RPBE. On average rev-vdW-DF2 put the 7 from the gas 0.56 eV (77%) too low, the 5 splittings on the surface 0.29 eV (31%) too low and the 3 recombinations 0.28 eV (22%) too high. In rev-vdW-DF2, 29 differences between them of over 0.2 eV (0.87 on average) were 58% off, and 86% had the right sign. So rev-vdW-DF2 missed our pass mark (0.2 eV and 25%, with differences under 50% off and 85% right in sign). RPBE met it. Trends between faces are barely tested. No measured case had a halogen, a precursor or a large ligand, or was on Mo or a silicide.", "That check is of clean faces. Among spectators only two values were checked, water's binding among O on Ru and CO's barrier to burning among O on Rh (with 0.44 of a layer, against the measured 0.5), and the mean absolute error was 0.18 eV (20% of the mean size) in rev-vdW-DF2, 0.33 (37%) in r²SCAN+rVV10, 0.18 (21%) in optB88-vdW and 0.27 (30%) in RPBE. These are too few for a pass.", "A lower arrangement may exist. A fragment that is no step's reactant has seldom had such a start.", "Of 161 random states and tops on covered faces, a search twice as long from another seed found one lower by over 0.1 eV for 29 (18%), by 1.12 eV at most, and only a higher one for 25. It found one for 1 of the 2 that had none.", "In 14 random cases with no spin in the narrower cells, VASP's r²SCAN+rVV10 gave the saddles' heights over their two ends within 0.008 eV of this program's on average (1.0% of their mean size), and 0.04 eV at worst."], "outcome": "The top is a saddle that was converged on DFT's forces, with a negative curvature along its mode. DFT relaxations from its two sides gave the structures before and after it. Those could stop at 0.05 eV/Å, so either may be a shelf and no true minimum.", "top_above_the_reactants_eV": {"covered": {"rev-vdW-DF2": 1.26, "r²SCAN+rVV10": 1.35, "optB88-vdW": 1.33, "RPBE": 1.61, "range": "0.35 eV, 25% of their mean size (0.09 eV without RPBE)"}, "clean": {"rev-vdW-DF2": 0.88, "r²SCAN+rVV10": 0.92, "optB88-vdW": 0.95, "RPBE": 1.1}}, "top_above_the_free_molecule_eV": {"covered": {"rev-vdW-DF2": 0.64, "r²SCAN+rVV10": 0.58, "optB88-vdW": 0.56, "RPBE": 2.07, "range": "1.51 eV, 157% of their mean size (0.08 eV without RPBE)", "signs": "agree"}, "clean": {"rev-vdW-DF2": -0.15, "r²SCAN+rVV10": -0.27, "optB88-vdW": -0.13, "RPBE": 0.97}}, "rise_of_the_top_from_the_clean_face_eV": {"rev-vdW-DF2": 0.79, "r²SCAN+rVV10": 0.85, "optB88-vdW": 0.69, "RPBE": 1.1, "range": "0.41 eV, 48% of their mean size (0.16 eV without RPBE)", "signs": "agree"}, "rates": {"about": "By transition-state theory, at kT/h over the highest in free energy of the top and the two sides, with no tunnelling, diffusion or count of equivalent paths. Where two fragments meet, a constant is per site, and is to be multiplied by both coverages. The adsorbate's atoms vibrate harmonically on a rigid slab, with imaginary modes and those under 50 cm⁻¹ raised to that, which understates the entropy of what is loosely bound. They leave out the layer's own vibrations and the entropy of its arrangements. The products apart have no energy here, so no rise to them is counted.", "°C": [200, 300, 400], "forward": {"rev-vdW-DF2_zero_point_change_to_the_top_eV": -0.2, "rev-vdW-DF2_prefactor_over_the_top_at_300_°C_per_s": "1.6e+12", "log10_rate_constant_per_s": {"rev-vdW-DF2": [0.8, 2.9, 4.3], "r²SCAN+rVV10": [-0.1, 2.1, 3.7], "optB88-vdW": [0.1, 2.3, 3.8], "RPBE": [-2.9, -0.2, 1.7], "range": [3.7, 3.1, 2.6], "range_without_RPBE": [0.9, 0.8, 0.6]}}, "from_the_gas": {"about": "Of an ideal gas that is trapped at every collision, and then either leaves or takes this step, on 15 sites a nm². It assumes a free way to where the path begins, which may be a ready hole in the layer, so the real chance may be orders of magnitude lower.", "collisions_per_site_and_s_at_10_Pa": [10000.0, 9500.0, 8700.0], "log10_chance_per_collision_if_the_way_in_is_free": {"rev-vdW-DF2": [-10.6, -9.6, -8.8], "r²SCAN+rVV10": [-9.9, -9.0, -8.3], "optB88-vdW": [-9.8, -8.9, -8.2], "RPBE": [-25.8, -22.1, -19.5], "range": [16.0, 13.2, 11.3], "range_without_RPBE": [0.8, 0.7, 0.6]}}}, "in_rev-vdW-DF2": {"apart": {"CH3CH(CH3)OH*": "O to 1 Mo", "H*": "H to 3 Mo"}, "along_the_path": {"before": {"eV_against_the_top_on_the_structures_mesh": -1.26, "parting_C5–H6_Å": 1.11, "bonded": "O to 1 Mo"}, "top": {"eV_against_the_top_on_the_structures_mesh": 0.0, "parting_C5–H6_Å": 1.66, "bonded": "H to 2 Mo; O to 1 Mo"}, "after": {"eV_against_the_top_on_the_structures_mesh": -0.91, "parting_C5–H6_Å": 2.47, "bonded": "C to 1 Mo; H to 3 Mo; O to 1 Mo"}}, "at_the_top": {"bonds_to_the_slab_Å": {"H6–Mo(s)": [1.82, 2.02], "O11–Mo(s)": [2.2]}, "own_bonds_Å": {"C1–C5": 1.51, "C5–C7": 1.52, "C5–O11": 1.45}, "bader_charge_e": -0.51, "bader_charges_e": {"C1": 0.02, "C5": 0.28, "C7": 0.0, "O11": -1.11}, "work_function_eV": {"the_layer_alone": 3.34, "with_it": 3.31}, "wavenumbers_cm-1": "714i 94 134 158 179 222 252 301 353 373 416 448 506 531 776 899 909 967 1035 1116 1140 1217 1330 1350 1410 1426 1431 1448 1615 2828 2849 2923 2966 3011 3014 3480", "to_the_nearest_spectators_Å": ["H2–H(l) 2.01", "H12–H(l) 2.10", "O11–H(l) 2.20"], "structure_Å": "C1 0.00 0.00 3.31; H2 0.11 -1.04 3.64; H3 -0.04 0.63 4.23; H4 0.89 0.28 2.73; C5 -1.28 0.15 2.52; H6 -2.00 -0.62 1.24; C7 -2.47 -0.13 3.42; H8 -3.43 -0.06 2.87; H9 -2.49 0.62 4.24; H10 -2.40 -1.12 3.89; O11 -1.43 1.52 2.06; H12 -1.86 2.10 2.74; Mo(s) -3.45 -0.70 -0.17; Mo(s) -0.68 -0.70 -0.01; Mo(s) -1.60 1.92 -0.10; H(l) 1.56 -1.71 2.41; H(l) -3.84 2.74 2.48; H(l) 0.55 2.39 2.49"}}, "notes": ["Some of the clean face's values are from a cell of another width.", "In RPBE the reactant lies above the free molecule at this structure, so barriers and rates from that state mean little there."], "run_times": ["a search for a fragment's layers with the learned potential PET-MAD (244 atoms): 8,285 s on 16 vCPUs (AMD EPYC).", "anneals by molecular dynamics, and relaxations with a learned potential, and not DFT (164 atoms): 132 s on one shared H100.", "relaxations with a learned potential, and not DFT (164 atoms): 2 s on one shared H100.", "rev-vdW-DF2 relaxation of a slab in our DFT code, 4 runs (164 atoms): 325 to 925 s each on 16 vCPUs (AMD EPYC).", "a run of our DFT code that needed more memory, 2 runs (164 to 176 atoms): 347 to 432 s each on 16 vCPUs (AMD EPYC, Intel Xeon).", "rev-vdW-DF2 single point on a slab in our DFT code, with a search for lower electronic states, 2 runs (164 to 176 atoms): 299 to 674 s each on 32 vCPUs (AMD EPYC, Intel Xeon).", "a search for a fragment's poses with the learned potential PET-MAD (112 atoms): 596 s on 16 vCPUs (AMD EPYC).", "a search for a step's saddles with the learned potential PET-MAD, 2 runs (112 to 176 atoms): 2,188 to 4,383 s each on 16 vCPUs (Intel Xeon).", "a search for a fragment's poses among spectators with the learned potential PET-MAD (176 atoms): 898 s on 16 vCPUs (Intel Xeon).", "rev-vdW-DF2 search for a saddle and its ends in our DFT code, with the learned potential PET-MAD choosing the steps (176 atoms): 10,040 s on 16 vCPUs (Intel Xeon).", "rev-vdW-DF2 single point on a slab in our DFT code, with a search for lower electronic states, 2 runs (164 atoms): 218 to 1,869 s each on 16 vCPUs (Intel Xeon).", "r²SCAN+rVV10 single point on a slab in our DFT code, with a search for lower electronic states, 2 runs (164 to 176 atoms): 313 to 633 s each on 16 vCPUs (AMD EPYC, Intel Xeon).", "optB88-vdW single point on a slab in our DFT code, with a search for lower electronic states, 2 runs (164 to 176 atoms): 138 to 257 s each on 16 vCPUs (AMD EPYC, Intel Xeon).", "RPBE single point on a slab in our DFT code, with a search for lower electronic states, 2 runs (164 to 176 atoms): 348 to 391 s each on 16 vCPUs (Intel Xeon).", "rev-vdW-DF2 force constants of an adsorbate by finite differences in our DFT code, 2 runs (176 atoms): 1,393 to 3,492 s each on 16 vCPUs (AMD EPYC, Intel Xeon)."]}